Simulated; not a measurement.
{"formula": "ErMo2SbO9", "space_group": "C2/c", "property": "Mössbauer parameters", "of": {"nucleus": "121Sb"}, "method": {"name": "r²SCAN", "program": "our DFT code", "known_error": "In our tests its isomer shifts missed 16 measured ones by 0.5 mm/s on average, and its quadrupole couplings missed 83 measured ones of various elements, three of them Sb's, by 10% in the median."}, "notes": ["The parameters are for atoms at rest. Velocities are for the γ ray of 37.13 keV. The coupling is eQVzz, for the ground level's tabulated quadrupole moment Q of −543 mb (Stone, IAEA, INDC(NDS)-0833, 2021).", "The isomer shift is against InSb, from the density at the nucleus by a straight line that is fitted to the measured shifts of 16 sites. In our tests that line put InSb itself at +0.47 mm/s, and not at zero. How well it ranks similar crystals hasn't been tested. Any hyperfine field from the 4f moments of Er is left out.", "Spin–orbit coupling is left out, which can move the gradients at and beside Sb. In our tests it moved some heavy elements' by next to nothing, and Bi's in Bi₂Se₃ by over half.", "The remaining notes are on the crystal's structure and ground state.", "Er is calculated as trivalent, with its 4f electrons held in the core, so their moment and levels are left out. Its PAW file is pslibrary's, regenerated with an added f projector that was set by agreement with VASP.", "The gap in r²SCAN is usually too narrow, but the 4f levels that are left out, above all Pr's and Tb's, can really lie inside a wide gap, and make the real one narrower still.", "The ground state's values with spin–orbit coupling are our DFT code's without it, plus the changes that VASP finds in r²SCAN, since our DFT code can't add it with our PAW files that hold 4f electrons in the core."], "structure": {"cell": {"a": 12.85, "b": 14.012, "c": 10.65, "beta": 123.96}, "sites": [["Er", "4e", 0, 0.1262, 0.25], ["Er", "4e", 0, 0.6705, 0.25], ["Mo", "8f", 0.1529, 0.1069, 0.0263], ["Mo", "8f", 0.246, 0.1883, 0.695], ["Sb", "8f", 0.1353, 0.4812, 0.5337], ["O", "8f", 0.0183, 0.4411, 0.6017], ["O", "8f", 0.0812, 0.0137, 0.8983], ["O", "8f", 0.0824, 0.215, 0.9321], ["O", "8f", 0.116, 0.2629, 0.2705], ["O", "8f", 0.1321, 0.0886, 0.1751], ["O", "8f", 0.1399, 0.1658, 0.5021], ["O", "8f", 0.1781, 0.2701, 0.7541], ["O", "8f", 0.1867, 0.4085, 0.922], ["O", "8f", 0.2153, 0.4239, 0.2027]], "relaxed_in": "r²SCAN", "starting_structure": "a calculated one from the Materials Project"}, "values": {"sites": {"Sb": {"isomer_shift_mm_per_s": -3.78, "quadrupole_coupling_mm_per_s": 17.45, "Vzz_1e21_V_per_m2": -39.8, "asymmetry": 0.06, "Vzz_axis": "at 38° to its shortest bond (to O)"}}}, "ground_state": {"method": "r²SCAN", "program": "our DFT code", "energy_above_hull_meV_per_atom": 0, "magnetic_order_without_4f_moments": "none"}, "notes_on_the_results": {"notes": ["By Löwdin's projections, Sb's valence shell holds 1.68 s and 1.83 p electrons, of which the p orbital along the axis of Vzz holds 0.84 electrons, and the two across it 0.49 each on average. These counts move charge from anions to cations, so they compare only between sites with like neighbours, and to about 0.03 electron. In our tests such counts followed large changes of a gradient, but not always those of about 10%. In a few test crystals an s electron was worth about −19 mm/s of shift, and a p electron +1."]}, "run_times": {"this_property": ["Our DFT code, r²SCAN single point with electric field gradients (52 atoms, 60 k-points): 52 s on 16 vCPUs (AMD EPYC).", "Our DFT code, r²SCAN single point (52 atoms, 60 k-points): 44 s on 16 vCPUs (AMD EPYC).", "Together these used 26 vCPU-minutes."]}}